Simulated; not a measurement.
{"formula": "BaLaIrO6", "space_group": "P312", "property": "electric field gradients and quadrupole couplings", "method": {"name": "r²SCAN", "program": "dft", "known_error": "These runs use the DFT code's usual PAW data, as the ground state did."}, "notes": ["The gradients are for atoms at rest. Vzz is the tensor's principal value of largest size. A coupling is the size of eQVzz/h, for the isotope's tabulated quadrupole moment Q (Stone, IAEA, INDC(NDS)-0833, 2021).", "Spin–orbit coupling is left out, which can move the gradients at and beside Ir. In our tests it moved some heavy elements' by next to nothing, and Bi's in Bi₂Se₃ by over half.", "The gradients are those of the magnetic state, whose order, uneven filling of the orbitals or slight distortion can give a site a gradient or an asymmetry that the structure's symmetry forbids. Where it makes a site's atoms differ, the largest is given. An NQR line leaves out the hyperfine field of that order, which would split it.", "The gradient at Ir depends on how its open d shell is filled, which spin–orbit coupling, left out here, can change. In our tests on four salts of Fe with nearly degenerate d orbitals, the splittings were mostly 1.6 to 3 times too large.", "The remaining notes are on the crystal's structure and ground state.", "Without a U, r²SCAN can turn an insulating oxide or halide with moments into a metal.", "The magnetic orders were compared without spin–orbit coupling, which is strong on Ir, and can change which is lowest.", "r²SCAN can give a metal moments that are too large, or that the real one lacks, and can choose the wrong order."], "caution": "Some of these results are doubtful; see the notes after them.", "values": {"sites": {"Ba": {"Vzz_1e21_V_per_m2": -4.94, "asymmetry": 0.0, "isotope": "137Ba", "quadrupole_coupling_size_MHz": 28.2, "highest_NQR_line_MHz": 14.1}, "La": {"Vzz_1e21_V_per_m2": 13.4, "asymmetry": 0.0, "isotope": "139La", "quadrupole_coupling_size_MHz": 66.7, "highest_NQR_line_MHz": 14.3}, "Ir": {"Vzz_1e21_V_per_m2": 4.44, "asymmetry": 0.0, "Vzz_axis": "along c", "isotope": "191Ir", "quadrupole_coupling_size_MHz": 87.5, "highest_NQR_line_MHz": 43.8}, "O": {"Vzz_1e21_V_per_m2": 6.03, "asymmetry": 0.26, "isotope": "17O", "quadrupole_coupling_size_MHz": 3.73, "highest_NQR_line_MHz": 1.1}}}, "structure": {"cell": {"a": 5.789, "c": 5.401}, "sites": [["Ba", "1a", 0, 0, 0], ["La", "1d", "1/3", "2/3", 0.5], ["Ir", "1f", "2/3", "1/3", 0.5], ["O", "6l", 0.3999, 0.06, 0.7007]], "relaxed_in": "r²SCAN", "starting_structure": "a calculated one from the Alexandria database"}, "ground_state": {"method": "r²SCAN", "program": "dft", "energy_above_hull_meV_per_atom": 157, "magnetic_order": "ferromagnetic"}, "notes_on_the_results": {"notes": ["By Löwdin's projections in the DFT code, Ir's d orbitals hold 6.45 electrons, and dxy + dx²−y² − (dxz + dyz)/2 − dz² is +0.03, with z along the axis of Vzz. These counts move charge from anions to cations, so they compare only between sites with like neighbours, and to about 0.03 electron. A positive imbalance makes Vzz more positive, but uneven p orbitals, which aren't counted, often outweigh it.", "The gradient at Ir is less sure than the known error says.", "At Ba, La and O, a coarser mesh of k-points may change the gradient by up to a quarter, or by 0.04 × 10²¹ V/m² where it is small.", "The remaining notes are on the crystal's structure and ground state.", "The Ir ions lie on a symmetry axis and, by a rough count from the net moment, may have their d level partly filled. Uniform strains that split it led to no clearly lower state, but no run started from a Jahn–Teller distortion that alternates from ion to ion. So r²SCAN could have missed a gap that needs such a distortion, or an order of the orbitals or charges."]}, "run_times": {"this_property": ["r²SCAN single point with electric field gradients (9 atoms, 2,940 k-points, spin-polarised): 74 s on 16 vCPUs (Intel Xeon).", "r²SCAN single point with electric field gradients on a coarser k-mesh as a check (9 atoms, 1,452 k-points, spin-polarised): 1.8 min on 4 vCPUs (Intel Xeon).", "r²SCAN single point (9 atoms, 768 k-points, spin-polarised): 32 s on 16 vCPUs (AMD EPYC).", "Together these used 36 vCPU-minutes."]}}